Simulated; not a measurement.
{"formula": "K2Pd3As", "space_group": "R-3m", "property": "Bader charges", "method": {"name": "r²SCAN, with Bader's analysis of the density", "program": "our DFT code", "known_error": "In our tests on over 100 crystals, our DFT code's and VASP's mean charges of an element differed by 0.01 e in the median, and by about 0.3 e at most, in perchlorates, where our DFT code's match a calculation with all the electrons."}, "notes": ["A Bader charge is not an oxidation state: in a salt it's usually smaller, and in an alloy it also counts how the atoms share the space.", "Our own script averages the atoms' charges, and gives any maximum of the density on a bond between two like atoms of a non-metal or metalloid to those atoms.", "Electrons between the atoms, as in an electride, count as an atom's unless the density has a maximum there."], "structure": {"cell": {"a": 5.774, "c": 12.281}, "sites": [["K", "6c", 0, 0, 0.378], ["Pd", "9d", 0.5, 0, 0.5], ["As", "3a", 0, 0, 0]], "relaxed_in": "r²SCAN", "starting_structure": "a calculated one from the Alexandria database"}, "values": {"mean_charges_e": {"K": 0.71, "Pd": -0.32, "As": -0.46}, "mean_basin_volumes_Å3": {"K": 16.6, "Pd": 21.1, "As": 21.5}}, "ground_state": {"method": "r²SCAN", "program": "our DFT code", "energy_above_hull_meV_per_atom": 0, "magnetic_order": "none"}, "run_times": {"this_property": ["Our DFT code, r²SCAN single point with Bader charges (6 atoms, 784 k-points): 22 s on 4 vCPUs (Intel Xeon)."]}}